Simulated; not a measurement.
{"formula": "KZn4P3", "space_group": "R-3m", "property": "point defect", "of": {"defect": "interstitial P"}, "method": {"name": "r²SCAN supercell at one k-point, searched from several starting structures in PBEsol, corrected for its size, and set against HSE06's band edges", "program": "VASP 6.6.1, with our DFT code for the band edges and the permittivity, and pydefect 0.10.1 for the correction"}, "notes": ["Charges from −1 to −3 were calculated, in a supercell of 56 atoms whose images lie 10.6 Å apart. There, at one mean-value k-point, away from Γ, VASP relaxed nine defect structures with PBEsol, and then, with r²SCAN, the best at each charge that the defect held. A relaxation stops, often at its first step in the second functional, once it is predicted to gain under 4 meV more in the first or 8 meV in the second, and that gain is counted. One that runs out of steps may have up to 50 meV left. The size correction (after Kumagai and Oba) uses a static permittivity of 18 to 29 by axis.", "Only its likeliest places were calculated, so a lower one may have been missed. Only the nearest neighbours are listed, so longer bonds may be left out."], "caution": "Some of these results are doubtful; see the notes after them.", "structure": {"cell": {"a": 4.015, "c": 34.23}, "sites": [["K", "3a", 0, 0, 0], ["Zn", "6c", 0, 0, 0.1964], ["Zn", "6c", 0, 0, 0.4134], ["P", "3b", 0, 0, 0.5], ["P", "6c", 0, 0, 0.265]], "relaxed_in": "r²SCAN", "starting_structure": "a measured one from the Crystallography Open Database"}, "values": {"host_band_gap_eV": 1.2, "stable_charges": [0, -1], "further_charges_may_be_stable": true, "transition_levels": [{"charges": "0/-1", "above_valence_band_eV": 0.01, "below_conduction_band_eV": 1.19, "kind": "shallow acceptor"}], "formation_energy_with_fermi_level_at_valence_band_top_eV": {"0": 1.32, "-1": 1.33}, "formation_energy_with_fermi_level_in_mid_gap_eV": 0.74, "growth_for_these_energies": {"favours_the_defect": "most", "chemical_potentials_from_elements_at_0_K_eV": {"P": -0.37}, "in_equilibrium_with": ["solid ZnP₂ from the Materials Project", "solid KZnP from the Materials Project"]}, "opposite_growth": {"chemical_potentials_from_elements_at_0_K_eV": {"P": -0.7}, "in_equilibrium_with": ["solid KZnP from the Materials Project", "solid KZn₁₃ from the Materials Project"], "adds_to_formation_energy_eV": 0.34}}, "ground_state": {"method": "r²SCAN", "program": "our DFT code", "energy_above_hull_meV_per_atom": 0, "magnetic_order": "none"}, "notes_on_the_results": {"notes": ["Aligned by the mean electrostatic potential, HSE06's valence-band top lies 0.28 eV below r²SCAN's, and its conduction-band bottom 0.18 eV above r²SCAN's, whose gap is 0.73 eV with the supercell's settings. Unless it is said below, a deep level stays put while those edges move, so its depth changes by that edge's shift.", "The level (0/−1) is shallow: no supercell had that charge, and a hydrogen-like model with a calculated band mass of 0.47 free-electron masses binds it by roughly 0.011 eV.", "At a charge of −1, it has 1 P at 2.07 Å and 3 Zn at 2.32 to 2.36 Å, and one P atom has moved 1.0 Å away from it.", "From its element at 0 K, whatever else that would form, it costs 0.37 eV less.", "No run was made at a charge of 0, so a deeper state there isn't ruled out. No run was made at a positive charge, since the search stops where PBEsol shows no level of the defect's own for more holes, so such a state isn't ruled out.", "With the Fermi level at the valence-band top, the formation energy is 4.55 eV at a charge of −2 and 6.06 eV at −3. By these runs those charges are never stable, and in a larger cell the defect may not keep them.", "The remaining notes are on the crystal's structure and ground state.", "Learned potentials relaxed some other structures of this formula and put them higher, and DFT didn't calculate them, so one may still be lower.", "At its size, the gap in r²SCAN is typically 20 to 40% too narrow, by our tests, and can be under half the real one."], "on_the_method": {"known_error": "This sort of defect wasn't checked systematically, but donors' levels deeper than 0.1 eV were 0.4 eV from measured ones on average, and anion vacancies' 0.6 eV; formation energies were 0.5 eV off for Schottky and Frenkel pairs, nearly all in halides, and a like calculation of neutral oxygen vacancies was 0.8 eV off."}}, "run_times": {"this_property": ["Our DFT code, r²SCAN single point (8 atoms, 100 k-points): 7 s on 4 vCPUs (Intel Xeon).", "Our DFT code, HSE06 single point with band energies (8 atoms, 98 k-points, bands at 1 k-point): 18 s on 16 vCPUs (AMD EPYC).", "Our DFT code, r²SCAN single point with band energies (8 atoms, 98 k-points, bands at 4 k-points): 7 s on 4 vCPUs (Intel Xeon).", "Our DFT code, r²SCAN DFPT Γ-point phonons, permittivity and Born charges with their ground state (8 atoms, 169 k-points, 512-point k-mesh for the density and further k-points of its own for the field's response): 2.1 min on 16 vCPUs (Intel Xeon).", "pydefect, finite-size charge corrections, 12 runs: 2 to 3 s each on 4 vCPUs (AMD EPYC), summing to 33 s.", "Its runs, timed or not, include those on the perfect crystal, and any on an element, but not those behind its hull of competing phases."]}}